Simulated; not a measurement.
{"formula": "SrAgTeF", "space_group": "P4/nmm", "property": "Seebeck coefficient against doping and temperature", "of": {"carriers": "holes"}, "method": {"name": "Boltzmann equation at a constant relaxation time, on HSE06's bands with spin–orbit coupling, as our own script fitted them to its levels and r²SCAN's", "program": "The DFT code and BoltzTraP2 26.3.1", "known_error": "In our only tests with gaps over 1 eV in r²SCAN, on three oxides and TiCoSb, whose gaps reach 2.2 eV, it fell short of all 14 measured coefficients, typically by a third. Our checks add no k-points between the lines that a note describes, so a value can occasionally be off by several times what they show, above all where many bands cross near an edge, as in a supercell."}, "notes": ["Each mass is that of one parabolic band with as many holes and the same conductivity or Seebeck coefficient.", "While one sign of carrier conducts, the coefficient depends on how the relaxation time changes with energy, and not on its length. The second set of values has scattering in proportion to the density of states, which in doped crystals missed measurements by more, nearly always falling short, and sometimes had the wrong sign.", "Doping only moves the Fermi level in the static crystal's bands, which is crude at 10²¹ per cm³. Phonon drag and polarons are left out, and whether the crystal can be so doped or so heated isn't calculated.", "The remaining notes are on the crystal's structure and ground state.", "r²SCAN puts Cu's and Ag's filled d levels too high, so such a compound's gap is typically 0.6 to 1.1 eV too narrow, and can close.", "With spin–orbit coupling a gap in r²SCAN is usually too narrow, so it needn't be nearer the real one than the gap without."], "caution": "Some of these results are doubtful; see the notes after them.", "structure": {"origin_choice": 2, "cell": {"a": 4.333, "c": 9.697}, "sites": [["Ag", "2a", 0.75, 0.25, 0], ["Sr", "2c", 0.25, 0.25, 0.3657], ["Te", "2c", 0.25, 0.25, 0.8013], ["F", "2b", 0.75, 0.25, 0.5]], "relaxed_in": "r²SCAN", "starting_structure": "a calculated one from the Materials Project"}, "values": {"net_doping_per_cm3": [1e+18, 1e+19, 1e+20, 1e+21], "seebeck_coefficient_microvolt_per_K": {"300 K": [483, 286, 102, 43], "600 K": [568, 370, 185, 80], "900 K": [635, 437, 249, 112]}, "seebeck_coefficient_with_scattering_by_density_of_states_microvolt_per_K": {"300 K": [462, 264, 75, 20], "600 K": [523, 325, 131, 33], "900 K": [570, 372, 178, 52]}, "seebeck_coefficient_by_axis_microvolt_per_K": {"a": {"300 K": [483, 286, 102, 43], "600 K": [568, 370, 185, 80], "900 K": [635, 437, 249, 112]}, "c": {"300 K": [null, null, null, null], "600 K": [null, null, null, null], "900 K": [null, null, null, null]}}, "conductivity_over_relaxation_time_1e18_per_ohm_m_s": {"300 K": [0.049, 0.48, 4.2, 28], "600 K": [0.041, 0.4, 3.7, 28], "900 K": [0.035, 0.35, 3.4, 27]}, "conductivity_over_relaxation_time_by_axis_1e18_per_ohm_m_s": {"a": {"300 K": [0.073, 0.72, 6.4, 42], "600 K": [0.061, 0.6, 5.6, 42], "900 K": [0.053, 0.53, 5.0, 41]}, "c": {"300 K": [null, null, null, null], "600 K": [null, null, null, null], "900 K": [null, null, null, null]}}, "undoped_seebeck_coefficient_microvolt_per_K": {"900 K": -502}, "undoped_seebeck_coefficient_with_scattering_by_density_of_states_microvolt_per_K": {"900 K": -1038}, "undoped_seebeck_coefficient_by_axis_microvolt_per_K": {"a": {"900 K": -319}, "c": {"900 K": -1218}}, "undoped_conductivity_over_relaxation_time_1e18_per_ohm_m_s": {"900 K": 2e-05}, "undoped_conductivity_over_relaxation_time_by_axis_1e18_per_ohm_m_s": {"a": {"900 K": 2.4e-05}, "c": {"900 K": 1.2e-05}}, "undoped_carriers_of_each_sign_per_cm3": {"900 K": 160000000000000.0}, "fermi_level_below_the_valence_band_top_eV": {"300 K": [-0.09, -0.03, 0.06, 0.3], "600 K": [-0.23, -0.11, 0.03, 0.28], "900 K": [-0.39, -0.21, -0.02, 0.27]}, "conductivity_mass_in_electron_masses": {"300 K": [0.58, 0.58, 0.66, 0.99], "600 K": [0.69, 0.7, 0.76, 1.0], "900 K": [0.8, 0.8, 0.84, 1.0]}, "seebeck_mass_in_electron_masses": {"300 K": [0.92, 0.91, 0.8, 1.5], "600 K": [0.89, 0.89, 0.9, 1.4], "900 K": [1.0, 1.0, 1.0, 1.4]}, "highest_power_factor_over_relaxation_time_1e10_W_per_m_K2_s": {"300 K": 5.4, "600 K": 18, "900 K": 34}, "doping_at_that_power_factor_per_cm3": {"300 K": 9e+20, "600 K": 1e+21, "900 K": 1e+21}, "seebeck_coefficient_at_that_power_factor_microvolt_per_K": {"300 K": 46, "600 K": 80, "900 K": 112}, "with_a_coefficient_of_at_least_100_microvolt_per_K": {"highest_power_factor_over_relaxation_time_1e10_W_per_m_K2_s": {"300 K": 5.4, "600 K": 17}, "doping_at_that_power_factor_per_cm3": {"300 K": 4e+19, "600 K": 5e+20}, "seebeck_coefficient_at_that_power_factor_microvolt_per_K": {"300 K": 170, "600 K": 101}}, "gap_of_these_bands_eV": 1.98}, "ground_state": {"method": "r²SCAN", "program": "dft", "energy_above_hull_meV_per_atom": 0, "magnetic_order": "none"}, "notes_on_the_results": {"notes": ["The bands are r²SCAN's, corrected by a fit to HSE06's own levels at 47 k-points. Near the edges the fit misses a point that is left out of it by about 1 meV, on average.", "The bands have a gap of 1.98 eV, against a gap of 1.65 eV in r²SCAN with spin–orbit coupling.", "Within 0.3 eV of their top, the valence bands have maxima at Γ (one valley).", "The sums count the calculated bands' states within 1.2 eV of the band edges, with BoltzTraP2's limit on the Fermi function's argument (fd._FD_XMAX) set to 60. For the second set, our script finds the mean squared velocity at each energy in bins of 0.005 meV, on up to eight randomly shifted k-meshes.", "BoltzTraP2 interpolated the bands from 221 k-points that symmetry leaves distinct, and misses further points near the edges by about 1 meV. The crystal's lattice planes lie up to 9.7 Å apart, so each k-point near a band edge was put on a line of 12 across the zone, at right angles to those planes. As a check, the sums were repeated with lines of half as many, and with a Fourier series that is smoother from one line to the next, each time with other random shifts. That changes the given tables of Seebeck coefficients and conductivities by 3% or less, with a coefficient's size taken as at least 86 μV/K and at most 500. The values along an axis are null wherever it conducts under 2% as well as the best, since the fit's errors of a few meV can exceed the bands' own dispersion along it.", "The undoped values hang on the gap, and the coefficient above all on the assumption that electrons and holes have the same relaxation time. At 900 K they hold only for a perfect crystal, since a real one's defects can outnumber so few carriers. At 300 and 600 K so few carriers cross the gap that they aren't given.", "The values without an axis are for grains of all orientations side by side. It can conduct under 5% as well along c as it does at best, so the coefficient there is of little use.", "The highest power factor is sought among the dopings of 10¹⁷ to 10²¹ per cm³ that give the coefficient the carriers' own sign, and leave the Fermi level within 0.5 eV of the gap. At 600 and 900 K it is still rising at one of those limits. At 300 and 600 K its coefficient is under 100 μV/K in size, so the carriers' own conduction of heat would leave a poor thermoelectric."]}, "run_times": {"this_property": ["r²SCAN+SOC single point with band energies, 4 runs (8 atoms, 64 k-points): from 13 s (bands at 59 k-points) to 24 s (bands at 114 k-points) on 16 vCPUs, summing to 66 s.", "r²SCAN+SOC single point with band energies, 2 runs (8 atoms, 64 k-points): 17 s (bands at 6 k-points) and 22 s (bands at 7 k-points) on 4 vCPUs (AMD EPYC).", "Gaussian-process model of a hybrid's correction to the bands, 3 runs: 1 s each on 4 vCPUs (AMD EPYC), summing to 3 s.", "HSE06+SOC single point with band energies, 2 runs (8 atoms, 18 k-points, light settings): 1.8 min (bands at 18 k-points) and 2.2 min (bands at 23 k-points) on 16 vCPUs (AMD EPYC).", "BoltzTraP2, band interpolation and Boltzmann transport, 3 runs (8 atoms, 4 bands): from 13 s to 15 s (both of those: 221 irreducible k-points) on 4 vCPUs (AMD EPYC), summing to 43 s.", "BoltzTraP2, band interpolation and search for valleys (8 atoms, 4 bands, 113 irreducible k-points): 5 s on 4 vCPUs (AMD EPYC).", "Together these used 89 vCPU-minutes."]}}